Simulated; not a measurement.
{"material": "amorphous SiO₂/largely crystalline HfO₂ with an oxide layer of Tl", "family": "dipole layers between amorphous silica and largely crystalline hafnia", "design": {"dopant": "Tl", "codopant": null, "share": 50}, "added_cations_1e14_per_cm2": {"Tl": 7.26}, "method": "Learned potentials made this structure. NEP89 quenched the two films, and PET-MAD relaxed them, and then, with every mass set to 25 u, melted the middle of the stack at 5000 K, held it at 3200 K for 4.5 ps, cooled it to 1400 K in 9 ps and then to 100 K, and relaxed it. r²SCAN at 500 eV (PAW, Γ point, dipole correction) then relaxed it for up to 12 steps, towards 0.12 eV/Å. Atoms tagged 0 stayed where the potentials put them, and those tagged 2 moved as one body. The undoped stacks' and crystalline oxides' values were calculated beforehand in the DFT code, with the same PAW files. A threshold shift is the vacuum step of a blank, which is the same stack with a layer of HfO₂, less this stack's.", "check_against_measurements": "This method missed its check: for six elements, differences between mean shifts were 0.32 V off, where 0.25 was allowed and predicting no change gives 0.44. That supports a large change's direction, and not its size. The other quantities are unchecked. No measured shift was compared for Tl.", "limits": "There is no silicon channel, gate metal or fixed charge, and the layer was put at the interface by hand. The potentials have no explicit long-range electrostatics. PET-MAD's energies favour large dipoles more than r²SCAN's do, so it probably exaggerates differences between layers. The slab's free faces can set its gap. The melt's height is fixed by an assumed volume for each oxide, which the added thickness mostly repeats.", "note": "This is one small glass. Its step scatters from glass to glass by 0.6 to 1.2 V, depending on the layer, so only the mean of many is a prediction. A state's shares are as the DFT code divides it among the atoms, and another division would give other shares.", "zero_of_the_shifts": "The blank only adds HfO₂ to HfO₂, which should shift nothing, yet its vacuum step lies 0.26 ± 0.05 V from that of the stack with no layer, for an unknown cause. So the zero of these shifts is unsure by about that much, and those from the blank were mostly more negative than the measured ones.", "threshold_shift_of_all_cells_V": {"mean": -1.111, "standard_error": 0.082, "cells": 122, "mean_from_the_stack_with_no_layer": -0.859}, "r2SCAN": {"vacuum_step_hafnia_less_silica_eV": -0.421, "slab_gap_eV": 3.206, "highest_filled_state_shares": {"O": 0.7, "Si": 0.04, "Hf": 0.01, "Tl": 0.25}, "lowest_empty_state_shares": {"O": 0.32, "Si": 0.01, "Hf": 0.05, "Tl": 0.62}, "threshold_shift_V": -0.931, "largest_force_left_eV_per_angstrom": 0.095, "dopants": {"Tl": {"effective_coordination_number": 3.31, "oxygen_bond_angstrom": 2.619, "share_of_its_oxygens_on_Si": 0.39, "share_of_its_oxygens_on_Hf": 0.75}}, "Si_O_Si_bridges": 44, "oxygens_on_one_Si": 8, "O_O_bonds": 0}, "structure_from_the_learned_potentials": {"cell_angstrom": [10.5, 10.5, 29.0], "elements": "O O O O Si O O Si O Si O Si O O O O O Si Si O O Si Si Si O Si O O O Si O O O Si Si O O O Si O Si O O Si O Si O O Si O O O O O Si O O O O O O Si O Si Si O O O Si O O Si O O Hf O O O O O Hf O Hf Hf O O O Hf Hf O Hf Hf O O Hf Hf O O O O O O O O O Hf O O Hf Hf O O O O O O O Hf O O O Hf Hf Hf O Hf Hf O O O Hf O O O Hf O O O Hf O Hf O Hf O Tl Tl Tl Tl Tl Tl O O Tl Tl O O", "tags": "111010101100111010101010011111110101000001110000000000011001110011110001112212122212112122222111111122121221212212112121112111222212211221112122111111111111", "positions_angstrom": [[2.921, 5.421, 11.737], [7.752, 8.165, 9.776], [1.12, 3.474, 12.003], [5.884, 2.443, 5.556], [5.608, 1.372, 14.995], [0.564, 1.267, 5.471], [7.308, 0.193, 11.849], [8.22, 1.629, 8.356], [9.021, 5.999, 9.252], [4.053, 5.309, 10.559], [4.979, 0.571, 7.322], [3.121, 4.092, 7.739], [4.622, 10.249, 11.718], [0.427, 9.614, 9.684], [1.125, 5.481, 13.732], [8.508, 2.124, 5.317], [9.536, 1.744, 12.045], [9.2, 8.319, 5.933], [1.548, 9.111, 8.784], [8.0, 7.351, 5.327], [5.569, 1.072, 9.788], [5.835, 0.018, 8.575], [6.027, 9.914, 12.568], [1.862, 1.843, 8.833], [3.276, 1.653, 5.687], [4.318, 7.91, 9.07], [8.251, 1.824, 9.929], [3.311, 4.826, 9.177], [8.428, 5.976, 11.961], [1.396, 5.107, 12.207], [9.462, 3.913, 10.657], [0.428, 5.951, 11.171], [7.012, 6.582, 7.604], [9.399, 5.517, 10.725], [3.934, 6.487, 6.226], [2.975, 8.79, 9.431], [9.583, 1.3, 7.553], [5.411, 6.386, 5.532], [4.66, 1.943, 6.506], [0.157, 7.94, 5.284], [6.974, 6.236, 6.003], [4.475, 2.323, 11.987], [3.047, 1.435, 9.907], [7.967, 1.653, 11.506], [1.915, 0.639, 7.742], [9.534, 1.0, 5.95], [1.792, 3.168, 7.871], [2.84, 7.321, 5.367], [8.152, 7.243, 8.565], [7.395, 0.229, 8.168], [2.162, 9.77, 5.481], [4.149, 7.168, 7.668], [7.429, 4.682, 5.685], [3.195, 5.057, 6.451], [1.643, 8.293, 5.864], [7.099, 2.835, 12.148], [4.55, 6.85, 10.256], [9.048, 9.944, 5.682], [7.467, 2.858, 7.598], [5.923, 0.095, 14.026], [5.26, 4.413, 11.085], [4.37, 1.19, 10.864], [4.41, 3.12, 7.595], [1.981, 0.748, 6.096], [5.627, 3.489, 12.533], [0.597, 2.003, 9.825], [5.444, 9.024, 8.917], [5.452, 2.771, 14.173], [7.337, 3.072, 5.99], [9.196, 7.953, 7.536], [1.437, 8.235, 7.461], [10.464, 2.74, 11.116], [4.68, 5.81, 19.087], [0.386, 8.704, 19.996], [2.217, 0.581, 23.288], [0.465, 6.98, 23.712], [1.915, 2.732, 17.662], [2.221, 9.828, 21.704], [9.321, 2.875, 17.936], [5.718, 9.835, 21.7], [9.216, 0.582, 23.286], [5.718, 7.308, 21.901], [7.482, 1.933, 17.905], [5.717, 0.585, 23.285], [3.921, 8.391, 20.081], [6.16, 7.066, 17.201], [5.717, 2.058, 21.895], [5.826, 4.19, 19.378], [7.468, 8.422, 22.184], [7.468, 4.539, 23.657], [5.717, 5.834, 23.289], [0.469, 3.167, 22.186], [3.969, 4.539, 23.661], [0.518, 3.36, 20.07], [8.062, 6.39, 17.302], [0.26, 1.491, 17.468], [6.82, 1.387, 16.08], [2.667, 8.682, 14.714], [0.95, 0.697, 19.139], [8.764, 8.164, 17.785], [0.468, 4.537, 23.657], [9.218, 7.303, 21.891], [6.764, 3.982, 17.514], [7.471, 6.982, 23.711], [5.649, 2.051, 18.765], [7.468, 3.172, 22.183], [2.218, 7.3, 21.898], [3.482, 0.661, 19.674], [3.966, 8.42, 22.188], [9.27, 4.329, 19.471], [7.468, 9.79, 23.659], [0.466, 9.787, 23.655], [7.402, 8.454, 20.095], [2.218, 2.05, 21.896], [3.924, 3.396, 20.086], [5.553, 9.445, 18.345], [3.965, 6.98, 23.716], [5.766, 7.534, 19.093], [9.219, 2.053, 21.896], [2.42, 9.112, 17.614], [6.351, 8.339, 12.812], [2.315, 2.358, 19.53], [3.967, 3.171, 22.186], [2.236, 9.502, 19.536], [7.385, 5.823, 19.255], [2.742, 10.103, 15.974], [2.217, 5.831, 23.289], [5.717, 4.586, 21.702], [3.967, 1.73, 23.712], [3.969, 9.789, 23.661], [7.131, 6.518, 13.312], [7.466, 1.732, 23.71], [9.215, 9.831, 21.701], [7.602, 3.287, 20.039], [5.55, 0.258, 19.717], [9.218, 4.58, 21.7], [0.467, 1.729, 23.715], [9.112, 0.296, 17.591], [8.977, 9.481, 19.313], [1.092, 0.688, 15.832], [9.217, 5.833, 23.283], [7.592, 0.559, 19.523], [0.468, 8.417, 22.183], [2.22, 4.579, 21.705], [1.936, 6.665, 15.882], [9.326, 8.832, 11.369], [2.245, 5.879, 19.476], [9.631, 4.254, 14.722], [2.313, 8.46, 12.349], [2.586, 2.996, 14.928], [9.739, 5.475, 17.96], [4.171, 1.004, 15.691], [5.061, 5.03, 16.124], [8.412, 9.545, 15.567], [7.999, 6.323, 15.109], [5.941, 4.989, 13.332]]}, "structure_after_r2SCAN": {"cell_angstrom": [10.5, 10.5, 29.0], "elements": "O O O O Si O O Si O Si O Si O O O O O Si Si O O Si Si Si O Si O O O Si O O O Si Si O O O Si O Si O O Si O Si O O Si O O O O O Si O O O O O O Si O Si Si O O O Si O O Si O O Hf O O O O O Hf O Hf Hf O O O Hf Hf O Hf Hf O O Hf Hf O O O O O O O O O Hf O O Hf Hf O O O O O O O Hf O O O Hf Hf Hf O Hf Hf O O O Hf O O O Hf O O O Hf O Hf O Hf O Tl Tl Tl Tl Tl Tl O O Tl Tl O O", "tags": "111010101100111010101010011111110101000001110000000000011001110011110001112212122212112122222111111122121221212212112121112111222212211221112122111111111111", "positions_angstrom": [[2.979, 5.402, 11.728], [7.762, 8.133, 9.802], [1.125, 3.553, 11.988], [5.884, 2.443, 5.556], [5.429, 1.708, 14.813], [0.564, 1.267, 5.471], [7.258, 0.344, 11.846], [8.22, 1.629, 8.356], [9.031, 5.979, 9.156], [4.048, 5.377, 10.499], [4.979, 0.571, 7.322], [3.121, 4.092, 7.739], [4.55, 10.384, 11.666], [0.458, 9.663, 9.652], [1.047, 5.728, 13.555], [8.508, 2.124, 5.317], [9.533, 1.815, 12.044], [9.2, 8.319, 5.933], [1.574, 9.216, 8.713], [8.0, 7.351, 5.327], [5.587, 1.108, 9.741], [5.835, 0.018, 8.575], [5.94, 10.114, 12.535], [1.862, 1.843, 8.833], [3.276, 1.653, 5.687], [4.312, 7.975, 9.03], [8.265, 1.854, 9.916], [3.283, 4.865, 9.149], [8.568, 6.086, 11.868], [1.409, 5.192, 12.101], [9.491, 3.944, 10.606], [0.53, 5.966, 10.942], [7.012, 6.582, 7.604], [9.471, 5.549, 10.623], [3.934, 6.487, 6.226], [3.034, 8.96, 9.306], [9.583, 1.3, 7.553], [5.411, 6.386, 5.532], [4.66, 1.943, 6.506], [0.157, 7.94, 5.284], [6.974, 6.236, 6.003], [4.516, 2.496, 11.808], [3.064, 1.47, 9.845], [7.968, 1.772, 11.498], [1.915, 0.639, 7.742], [9.534, 1.0, 5.95], [1.792, 3.168, 7.871], [2.84, 7.321, 5.367], [8.152, 7.243, 8.565], [7.395, 0.229, 8.168], [2.162, 9.77, 5.481], [4.149, 7.168, 7.668], [7.429, 4.682, 5.685], [3.195, 5.057, 6.451], [1.643, 8.293, 5.864], [7.131, 2.997, 12.087], [4.46, 6.945, 10.246], [9.048, 9.944, 5.682], [7.467, 2.858, 7.598], [5.774, 0.359, 13.949], [5.336, 4.545, 10.91], [4.381, 1.295, 10.794], [4.41, 3.12, 7.595], [1.981, 0.748, 6.096], [5.648, 3.687, 12.387], [0.616, 2.003, 9.845], [5.511, 9.007, 8.89], [5.323, 3.088, 13.971], [7.337, 3.072, 5.99], [9.196, 7.953, 7.536], [1.437, 8.235, 7.461], [10.484, 2.786, 11.115], [4.419, 6.513, 18.577], [0.098, 9.411, 19.585], [1.914, 1.287, 22.862], [0.161, 7.686, 23.287], [1.632, 3.478, 17.273], [1.917, 10.534, 21.278], [9.044, 3.594, 17.534], [5.414, 10.541, 21.275], [8.913, 1.289, 22.86], [5.414, 8.014, 21.476], [7.233, 2.618, 17.584], [5.414, 1.291, 22.859], [3.61, 9.076, 19.658], [5.961, 7.806, 16.778], [5.414, 2.764, 21.469], [5.534, 4.876, 18.944], [7.165, 9.128, 21.758], [7.164, 5.246, 23.232], [5.414, 6.541, 22.864], [0.165, 3.874, 21.76], [3.665, 5.245, 23.235], [0.22, 4.052, 19.659], [7.844, 7.059, 16.942], [-0.009, 2.221, 17.078], [6.663, 1.83, 15.847], [2.201, 9.278, 14.352], [0.711, 1.419, 18.73], [8.55, 8.846, 17.389], [0.164, 5.244, 23.232], [8.914, 8.009, 21.466], [6.469, 4.676, 17.098], [7.167, 7.688, 23.286], [5.352, 2.75, 18.351], [7.165, 3.878, 21.758], [1.914, 8.007, 21.472], [3.195, 1.369, 19.287], [3.663, 9.126, 21.762], [8.982, 5.038, 19.08], [7.164, 10.496, 23.234], [0.162, 10.493, 23.229], [7.101, 9.138, 19.666], [1.914, 2.757, 21.471], [3.634, 4.122, 19.657], [5.226, 10.156, 17.942], [3.662, 7.687, 23.29], [5.473, 8.269, 18.656], [8.915, 2.76, 21.471], [2.078, 9.714, 17.226], [6.246, 8.547, 12.735], [2.03, 3.072, 19.136], [3.663, 3.877, 21.76], [1.94, 10.217, 19.13], [7.141, 6.489, 18.85], [2.383, 10.696, 15.586], [1.914, 6.537, 22.864], [5.413, 5.292, 21.277], [3.663, 2.437, 23.286], [3.665, 10.495, 23.236], [7.136, 6.763, 13.034], [7.163, 2.438, 23.284], [8.912, 10.537, 21.276], [7.311, 3.96, 19.614], [5.239, 0.974, 19.312], [8.915, 5.286, 21.274], [0.164, 2.435, 23.29], [8.909, 0.982, 17.28], [8.7, 10.163, 18.915], [0.794, 1.372, 15.464], [8.914, 6.54, 22.858], [7.285, 1.235, 19.14], [0.165, 9.123, 21.758], [1.916, 5.286, 21.279], [1.285, 7.358, 15.676], [9.325, 8.967, 11.311], [1.989, 6.606, 19.06], [9.458, 4.63, 14.574], [2.286, 8.479, 12.158], [2.6, 3.647, 14.797], [9.53, 6.177, 17.592], [3.969, 1.408, 15.462], [4.768, 5.914, 15.803], [8.449, 10.206, 15.194], [7.942, 6.75, 14.83], [5.987, 5.234, 13.112]]}, "run_times": ["melt and quench of 2 cells with the learned potential PET-MAD, 64 runs (156 atoms): 1,839 to 5,260 s each on 4 vCPUs (AMD EPYC, Intel Xeon).", "r²SCAN relaxation, 122 runs (156 atoms): 89 to 1,435 s each on 16 vCPUs (AMD EPYC, Intel Xeon).", "HSE06 single point, 4 runs (156 atoms): 441 to 870 s each on 16 vCPUs (AMD EPYC, Intel Xeon)."]}